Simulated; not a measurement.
{"formula": "Na2MnRh2Se6", "space_group": "C2/m", "property": "altermagnetism and spin splitting", "method": {"name": "r²SCAN", "program": "dft", "known_error": "Its classing of a given order agreed with a second analysis for all 137 antiferromagnets in our tests, so it is as sure as the calculated order and structure."}, "notes": ["These values belong to the calculated collinear order, which may well not be the real one, and another order would have others.", "The remaining notes are on the crystal's structure and ground state.", "r²SCAN can choose the wrong magnetic order, or give one to a crystal that really has none."], "caution": "The crystal's structure or ground state is in some doubt; see the notes after the results.", "values": {"is_altermagnet": false, "largest_spin_moment_within_a_sphere_μB": 3.31}, "structure": {"cell": {"a": 6.398, "b": 11.099, "c": 7.16, "beta": 107.42}, "sites": [["Na", "4g", 0, 0.1656, 0], ["Mn", "2c", 0, 0, 0.5], ["Rh", "4h", 0, 0.3322, 0.5], ["Se", "4i", 0.2675, 0, 0.3066], ["Se", "8j", 0.231, 0.1667, 0.692]], "relaxed_in": "r²SCAN", "starting_structure": "a calculated one from the Alexandria database"}, "ground_state": {"method": "r²SCAN", "program": "dft", "energy_above_hull_meV_per_atom": 23, "magnetic_order": "antiferromagnetic"}, "notes_on_the_results": {"notes": ["In the calculated order, spins are opposed in 2/3 of the Mn–Mn pairs at 6.40 Å and in none at 7.16 Å. The real crystal's pattern can be another.", "It isn't an altermagnet, since a translation takes one spin's atoms to the other's, which makes the two spins' bands the same at every k-point. None of the orders that were searched is one.", "The remaining notes are on the crystal's structure and ground state.", "Without a U, the gap in r²SCAN of a compound with moments on an open d shell can be several times too narrow."]}}